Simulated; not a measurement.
{"formula": "Sb2(SO4)3", "space_group": "P2_1/c", "property": "point defect", "of": {"defect": "Co on Sb's site", "site": ["Sb", "4e", 0.3487, 0.0552, 0.7793]}, "method": {"name": "HSE06 supercell at one k-point, with the atoms held where r²SCAN left them after a search in PBEsol, and corrected for its size", "program": "VASP 6.6.1, with our DFT code for the band gap and the permittivities, and pydefect 0.10.1 for the correction", "known_error": "Twelve levels of V to Ni in five semiconductors, none an oxide or halide, lay 0.2 eV too near the valence band on average and up to 0.75."}, "notes": ["Where Co has a partly filled d or f shell, its levels are less sure, since its structures and spins come from semilocal functionals, and a hybrid too can misplace such a shell.", "An electron that might trap itself beside it wasn't sought. Only the nearest neighbours are listed, so longer bonds may be left out.", "The remaining notes are on the crystal's structure and ground state.", "The gap in r²SCAN is typically 20 to 30% too narrow, by our tests.", "With spin–orbit coupling a gap in r²SCAN is usually too narrow, so it needn't be nearer the real one than the gap without."], "caution": "Some of these results are doubtful; see the notes after them.", "structure": {"cell": {"a": 13.169, "b": 4.822, "c": 17.804, "beta": 126.43}, "sites": [["Sb", "4e", 0.1223, 0.1969, 0.4429], ["Sb", "4e", 0.3487, 0.0552, 0.7793], ["S", "4e", 0.1625, 0.6297, 0.6091], ["S", "4e", 0.1779, 0.6759, 0.3306], ["S", "4e", 0.4419, 0.0574, 0.6123], ["O", "4e", 0.0524, 0.5058, 0.5981], ["O", "4e", 0.0948, 0.5537, 0.2387], ["O", "4e", 0.1551, 0.5606, 0.3989], ["O", "4e", 0.1361, 0.5912, 0.0705], ["O", "4e", 0.1702, 0.5248, 0.8338], ["O", "4e", 0.2072, 0.057, 0.0666], ["O", "4e", 0.2712, 0.641, 0.7112], ["O", "4e", 0.3128, 0.5882, 0.3714], ["O", "4e", 0.3184, 0.0663, 0.5193], ["O", "4e", 0.4339, 0.5474, 0.1851], ["O", "4e", 0.4701, 0.1115, 0.3938], ["O", "4e", 0.4849, 0.1422, 0.1313]], "relaxed_in": "r²SCAN", "starting_structure": "a calculated one from the Open Quantum Materials Database"}, "values": {"host_band_gap_eV": 5.58, "stable_charges": [1, 0, -1, -2], "transition_levels": [{"charges": "+1/0", "above_valence_band_eV": 0.7, "below_conduction_band_eV": 4.88}, {"charges": "0/-1", "above_valence_band_eV": 0.82, "below_conduction_band_eV": 4.76}, {"charges": "-1/-2", "above_valence_band_eV": 5.27, "below_conduction_band_eV": 0.31}]}, "ground_state": {"method": "r²SCAN", "program": "our DFT code", "energy_above_hull_meV_per_atom": 0, "magnetic_order": "none"}, "notes_on_the_results": {"notes": ["Charges from +2 to −2 were calculated, in a supercell of 136 atoms whose images lie 9.6 Å apart. There, at one mean-value k-point, away from Γ, VASP relaxed 32 defect structures with PBEsol, and then, with r²SCAN, the best at each charge that the defect held. A relaxation stops, often at its first step in the second functional, once it is predicted to gain under 4 meV more in the first or 8 meV in the second, and that gain is counted. One that runs out of steps may have up to 50 meV left. The size correction (after Kumagai and Oba) uses a static permittivity of 17 to 26 by axis. Of two sites it is on the one that is lowest at a charge of 0, by 0.43 eV in PBEsol. Its other charges were started only there, and on another site its levels may differ.", "VASP then ran HSE06 on four of the defect's structures and on the perfect cell, with the atoms held. Those are the states that were stable in r²SCAN or might become so, with any other spin that lay lowest in PBEsol but that neither of the two could hold, and the hybrid hasn't tested any other charge. The valence-band top is the perfect cell's highest level, moved by r²SCAN's step from its k-point to the true top, and the gap of 5.6 eV is HSE06's by our DFT code. These values leave out spin–orbit coupling, which narrows the ground state's gap by 0.11 eV.", "As the Fermi level rises through the gap, the defect's charge goes from +1 to 0, then −1, then −2. (+1/0) lies 0.70 eV above the valence-band top and 4.88 eV below the conduction-band bottom. (0/−1) lies 0.82 eV above the valence-band top and 4.76 eV below the conduction-band bottom. (−1/−2) lies 5.27 eV above the valence-band top and 0.31 eV below the conduction-band bottom.", "Counting from the valence-band top, the study from r²SCAN's energies, in the same gap, has (+1/0) at 0.87 eV; (0/−1) at 1.40 eV; (−1/−2) at 4.79 eV. Not all of that study's levels are settled.", "At a charge of 0, with four unpaired electrons and 81% of the atoms' spin on one Co, it has 5 O at 1.82 to 2.06 Å, where Sb had 4 O at 2.02 to 2.33 Å, and lies 0.3 Å off the site, and 2 O atoms have moved 0.8 to 0.9 Å towards the defect's site. At a charge of −1, with three unpaired electrons and 94% of the atoms' spin on one Co, it has 6 O at 1.99 to 2.19 Å, where Sb had 4 O at 2.02 to 2.33 Å, and 2 O atoms have moved 2.0 to 2.1 Å off their sites. At a charge of +1, with five unpaired electrons and 67% of the atoms' spin on one Co, it has 6 O at 1.84 to 2.18 Å, where Sb had 4 O at 2.02 to 2.33 Å, and 2 O atoms have moved 2.0 Å towards the defect's site. At a charge of −2, with two unpaired electrons and 97% of the atoms' spin on one Co, it has 5 O at 2.09 to 2.17 Å, where Sb had 4 O at 2.02 to 2.33 Å.", "In r²SCAN another spin lay about as low at a charge of −2. The hybrid may not have been run with that spin, so such a charge may be more stable than it seems here.", "The charge 0 is stable by only 0.06 eV, which is within this method's error, so it may not be stable at all. In the study in r²SCAN, the last hole at a charge of +1 is bound hardly more deeply, if at all, than one that traps itself in the perfect crystal, which gains 1.09 eV with its self-interaction avoided. So it may belong or pass to the host, and that charge may not be stable. In the study in r²SCAN, the last electron at a charge of −2 is bound hardly more deeply, if at all, than one that traps itself in the perfect crystal, which gains 1.62 eV with its self-interaction avoided. So it may belong or pass to the host, and that charge may not be stable. HSE06 often makes so wide a gap too narrow, by a few tenths of an eV or, in the widest, by over 2 eV, so levels may lie further from one edge or both than is given, and one just inside the true gap may be missed.", "The remaining notes are on the crystal's structure and ground state.", "The ground state's band edges weren't searched for again with spin–orbit coupling, so its gap with that may be too wide."]}, "run_times": {"this_property": ["Our DFT code, r²SCAN single point (68 atoms, 12 k-points): 13 s on 16 vCPUs (AMD EPYC).", "Our DFT code, HSE06 single point with band energies (68 atoms, 8 k-points, bands at 1 k-point): 5.2 min on 32 vCPUs (AMD EPYC).", "Our DFT code, r²SCAN single point with band energies (68 atoms, 30 k-points, bands at 4 k-points): 21 s on 16 vCPUs (AMD EPYC).", "Our DFT code, r²SCAN DFPT Γ-point phonons, permittivity and Born charges with their ground state (68 atoms, 12 k-points, further k-points of its own for the field's response): 7.2 min on 16 vCPUs (AMD EPYC).", "pydefect, finite-size charge corrections, 35 runs: 2 to 3 s each on 4 vCPUs, summing to 83 s.", "Its runs, timed or not, include those on the perfect crystal, and the semilocal search for the defect's structures."]}}